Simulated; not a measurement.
{"formula": "KB6", "space_group": "Pm-3m", "property": "relaxed structure and ground state", "method": {"name": "SCAN", "program": "VASP 6.6.1", "in_general": "The crystal is relaxed with density functional theory in VASP, a plane-wave PAW code, using SCAN, a meta-GGA functional, with spin. DFT starts from a learned potential's guess (PET-MAD or PET-OMat) where that lies near the starting structure, and from the starting structure too where the guess goes far. A few collinear magnetic orders are tried wherever a moment survives, and the relaxation keeps the starting symmetry unless such an order lowers it. All this is at 0 K, for perfectly ordered crystals, without zero-point energy, spin–orbit coupling, a Hubbard U or long-range dispersion forces. VASP gives the energies, forces and stresses, and our own optimiser moves the atoms and the cell, with the stress corrected for the finite cutoff."}, "values": {"volume_Å3_per_atom": 10.57, "density_g_per_cm3": 2.33, "formation_energy_eV_per_atom": -0.072, "band_gap_eV": 0.0, "magnetic_order": "none"}, "structure": {"cell": {"a": 4.199}, "sites": [["K", "1a", 0, 0, 0], ["B", "6f", 0.1987, 0.5, 0.5]], "relaxed_in": "SCAN", "starting_structure": "a calculated one from the Materials Project", "before_relaxation": {"space_group": "Pm-3m", "cell": {"a": 4.212}, "sites": [["K", "1a", 0, 0, 0], ["B", "6f", 0.1989, 0.5, 0.5]]}}, "notes_on_the_results": {"notes": ["Relaxed KB₆: space group Pm-3m, 7 atoms in the primitive cell, 10.57 Å³ per atom, 2.33 g/cm³", "Neighbours: K has 24 B at 3.08 Å. B has 5 B (1 at 1.67 and 4 at 1.79 Å) and 4 K at 3.08 Å.", "Formation energy: −0.072 eV per atom, from bcc K (space group Im-3m) and α-rhombohedral B (space group R-3m).", "Magnetism: no moments survive from a start with parallel spins.", "Band gap (SCAN): none, so it is a metal. The density of states at the Fermi level, averaged over about 0.1 eV, is 0.15 per eV per atom."]}, "run_times": {"this_calculation": ["VASP, SCAN single point, 2 runs (7 atoms): 38 s (686 k-points) and 60 s (54 k-points, spin-polarised, light settings) on 4 vCPUs (Intel Xeon).", "The learned potential PET-OMat, finite-difference Hessian to precondition DFT's relaxation (7 atoms): 13 s on 4 vCPUs (Intel Xeon).", "VASP, SCAN relaxation (7 atoms, 256 k-points, 3 steps): 58 s on 4 vCPUs (Intel Xeon).", "VASP, SCAN single point with band energies (7 atoms, 686 k-points, bands at 78 k-points): 62 s on 4 vCPUs (Intel Xeon).", "Together these used 15 vCPU-minutes."]}}